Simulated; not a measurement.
{"material": "amorphous B₄₅C₄₀N₁₅ at 2.790 g/cm³", "family": "covalent amorphous films", "design": {"base": "B", "second": "N", "second_percent": 15, "third": "C", "third_percent": 40, "fourth": null, "fourth_percent": 0, "packing": 88}, "nominal_atomic_percent": {"B": 45.0, "C": 40.0, "N": 15.0}, "method": "One cell of this glass, which learned potentials quenched from the melt and DFT then relaxed. One cell's values scatter about the glass's. Springs hindered gas molecules from forming while it was hot, and where there is Si they also hinder any O from bonding to C or H. The density is an input. So fast a quench leaves far more dangling bonds than a real film has, and the composition may really crystallise or unmix. VASP then calculated the cells in r²SCAN+rVV10 at one k-point, without spin. A cell counts as relaxed if no force is over 0.15 eV/Å. A learned potential proposes how the ions follow a strain or a field, and directions in which it slides are pinned. That can leave one cell's modulus a fifth too high. The moduli are Voigt's averages, an upper bound. Neighbours are counted within 0.4 Å of the sum of their covalent radii but not across four-membered rings, and their means are over the atoms other than hydrogen. The mean bond length averages each kind of bond's median, and leaves out bonds to hydrogen. The formation energy is from the elements' crystals and molecules, whose runs had their own cutoff and k-meshes, with no correction. The electrons' responses are plain r²SCAN's. The spectrum is of independent electrons on a finer mesh, with the empty bands raised by HSE06's shift. The index is at 633 nm, from ε∞ in a finite field, with that spectrum's dispersion. A defect's absorption can pull a cell's index below √ε∞.", "check_against_measurements": {"summary": "Against measurements on deposited films, at their measured densities, this method's mean error, and its root-mean-square error in a change, were: Young's modulus 15% high and 31% (9 cases, and 4 with no value); index 31% high and 76% (10 cases, and 7 with no value); dielectric constant κ 4% low and 23% (13 cases, and 1 with no value). Over amorphous materials of all sorts, they were 1% high and 2% for 50 bond lengths, and 1% high and 13% for 53 coordination numbers. The index did no better than predicting no change. No formation energy or thermal conductivity was compared.", "properties": {"Young's modulus": {"bar": "missed, with an error in a change of 31%, against a bar of 22% and 143% for predicting no change", "least_change_taken_as_resolved": "37%"}, "dielectric constant κ": {"bar": "missed, with an error in a change of 23%, against a bar of 15% and 40% for predicting no change", "least_change_taken_as_resolved": "27%"}, "mean bond length": {"bar": "missed, with an error in a change of 2.7% among films, against a bar of 2% and 22% for predicting no change", "least_change_taken_as_resolved": "4%"}, "mean coordination number": {"bar": "missed, with an error in a change of 13% (15% among films), against a bar of 10% and 69% for predicting no change", "least_change_taken_as_resolved": "17%"}}, "failed": {"refractive index": "an error in a change of 76%, against a bar of 3.5% and 18% for predicting no change"}}, "atoms_in_the_cell": {"B": 45, "C": 40, "N": 15}, "density_g_per_cm3": 2.79, "mean_coordination": 3.86, "mean_bond_length_angstrom": 1.569, "formation_energy_ev_per_atom": 0.008, "pressure_gpa": 10.063, "static_dielectric_constant": 11.689, "refractive_index": 2.865, "electronic_dielectric_constant": 8.991, "hse06_gap_between_levels_at_gamma_ev": 1.113, "failures": ["It gave no elastic constants. The learned potential, which proposes the ions' moves, kept sliding into other minima."], "structure_from_the_learned_potential": {"cubic_cell_side_angstrom": 8.881, "positions_angstrom": {"B": [[5.588, 5.848, 0.051], [3.129, 2.105, 1.412], [7.864, 6.935, 8.607], [3.657, 2.907, 8.079], [4.287, 3.352, 5.463], [7.161, 2.041, 1.952], [1.616, 1.3, 8.53], [6.825, 2.158, 8.394], [0.917, 1.346, 2.102], [4.839, 2.282, 3.12], [3.097, 0.351, 3.31], [4.85, 1.158, 5.351], [7.179, 0.461, 4.776], [8.215, 1.178, 8.808], [3.153, 5.318, 0.503], [5.938, 5.76, 4.505], [4.27, 0.115, 7.67], [8.173, 7.448, 5.996], [1.182, 7.352, 2.432], [4.885, 7.422, 3.091], [2.56, 7.104, 7.622], [1.945, 2.385, 6.1], [5.596, 0.558, 0.848], [7.992, 4.988, 7.074], [5.492, 4.623, 6.722], [6.432, 8.781, 7.249], [6.197, 7.071, 6.761], [6.352, 0.01, 3.209], [0.213, 0.44, 6.65], [6.7, 6.656, 2.017], [2.69, 6.805, 3.221], [7.891, 3.918, 0.72], [8.556, 7.248, 3.231], [8.019, 1.72, 5.856], [5.241, 3.568, 1.119], [1.224, 7.721, 4.052], [4.65, 5.044, 2.456], [3.055, 4.814, 4.578], [3.556, 7.961, 0.985], [4.046, 5.816, 6.604], [0.635, 1.263, 4.155], [2.433, 2.684, 3.71], [1.302, 3.575, 7.896], [6.358, 3.444, 3.842], [7.938, 8.709, 1.147]], "C": [[2.263, 2.361, 7.6], [5.852, 7.158, 5.237], [1.977, 5.712, 5.376], [2.46, 7.074, 4.81], [8.562, 4.585, 4.359], [1.467, 0.177, 3.254], [4.529, 5.126, 5.244], [4.725, 3.299, 7.041], [1.291, 7.4, 0.919], [8.785, 4.209, 1.95], [7.05, 4.591, 4.709], [5.235, 0.942, 6.818], [2.433, 5.756, 6.874], [5.264, 6.043, 7.485], [3.187, 8.096, 5.543], [7.392, 7.958, 2.466], [0.511, 0.295, 8.138], [0.151, 7.984, 0.217], [1.076, 4.725, 1.426], [6.982, 4.17, 6.246], [6.784, 0.434, 8.755], [7.83, 6.535, 7.14], [3.217, 8.212, 6.901], [8.725, 4.257, 8.277], [3.13, 5.187, 3.009], [2.536, 7.083, 0.276], [2.194, 4.913, 8.114], [7.566, 2.632, 3.316], [7.615, 0.067, 6.162], [7.059, 2.699, 6.6], [0.984, 4.9, 8.874], [2.383, 4.946, 1.813], [0.521, 5.569, 4.882], [5.259, 8.161, 4.37], [7.931, 1.532, 4.168], [3.939, 0.126, 4.677], [8.792, 6.939, 4.706], [5.788, 2.26, 7.158], [0.82, 1.455, 5.695], [8.785, 3.516, 3.273]], "N": [[5.618, 6.124, 2.926], [6.852, 6.313, 0.628], [1.915, 1.538, 1.024], [4.659, 5.099, 0.872], [3.413, 1.911, 2.857], [4.085, 2.723, 0.577], [6.678, 3.062, 0.742], [1.051, 2.536, 3.257], [5.211, 2.419, 4.586], [2.783, 3.102, 5.06], [8.396, 1.28, 1.45], [4.431, 8.808, 0.264], [3.655, 7.905, 2.464], [5.276, 3.657, 2.661], [5.838, 1.148, 2.292]]}}, "structure_relaxed_by_dft": {"cubic_cell_side_angstrom": 8.881, "positions_angstrom": {"B": [[5.645, 5.83, 0.047], [3.122, 2.101, 1.397], [7.915, 6.92, 8.635], [3.637, 2.901, 8.058], [4.226, 3.266, 5.443], [7.155, 2.079, 1.9], [1.591, 1.309, 8.526], [6.828, 2.15, 8.373], [0.902, 1.343, 2.096], [4.827, 2.287, 3.098], [3.072, 0.363, 3.314], [4.913, 1.054, 5.301], [6.892, 0.485, 4.914], [8.228, 1.209, 8.756], [3.21, 5.388, 0.55], [5.935, 5.757, 4.53], [4.344, 0.063, 7.673], [8.024, 7.438, 5.964], [1.209, 7.398, 2.458], [4.966, 7.538, 3.199], [2.658, 7.055, 7.687], [1.905, 2.303, 6.093], [5.622, 0.578, 0.852], [7.945, 4.984, 7.071], [5.47, 4.585, 6.708], [6.393, 8.728, 7.336], [6.215, 7.119, 6.823], [6.605, 0.16, 3.161], [0.144, 0.411, 6.638], [6.707, 6.702, 2.011], [2.679, 6.84, 3.18], [7.892, 3.939, 0.694], [8.561, 7.266, 3.224], [7.986, 1.656, 5.809], [5.224, 3.573, 1.108], [1.181, 7.714, 4.116], [4.687, 5.104, 2.455], [3.13, 5.142, 4.524], [3.605, 7.998, 1.039], [4.088, 5.75, 6.61], [0.512, 1.199, 4.151], [2.403, 2.578, 3.749], [1.07, 3.402, 8.023], [6.324, 3.408, 3.858], [7.955, 8.733, 1.107]], "C": [[2.185, 2.463, 7.611], [6.051, 7.128, 5.261], [1.936, 5.697, 5.388], [2.415, 7.07, 4.832], [8.557, 4.57, 4.353], [1.434, 0.141, 3.232], [4.522, 5.152, 5.218], [4.689, 3.26, 6.996], [1.296, 7.45, 0.944], [8.829, 4.167, 1.928], [7.034, 4.575, 4.695], [5.235, 0.933, 6.815], [2.517, 5.636, 6.86], [5.32, 5.985, 7.484], [3.205, 8.054, 5.541], [7.448, 7.98, 2.404], [0.539, 0.272, 8.105], [0.192, 7.999, 0.202], [1.099, 4.684, 1.409], [6.961, 4.16, 6.223], [6.803, 0.442, 8.768], [7.873, 6.516, 7.167], [3.316, 8.115, 6.903], [8.699, 4.258, 8.241], [3.182, 5.214, 2.981], [2.549, 7.155, 0.322], [2.225, 5.158, 8.174], [7.524, 2.616, 3.289], [7.544, 0.074, 6.233], [7.041, 2.674, 6.532], [1.036, 4.84, 8.834], [2.413, 5.01, 1.825], [0.482, 5.565, 4.891], [5.623, 8.31, 4.422], [7.774, 1.383, 4.061], [3.81, 0.182, 4.718], [8.719, 6.934, 4.712], [5.791, 2.246, 7.131], [0.752, 1.417, 5.677], [8.775, 3.476, 3.285]], "N": [[5.631, 6.21, 2.943], [6.906, 6.267, 0.653], [1.905, 1.53, 1.019], [4.676, 5.144, 0.871], [3.405, 1.89, 2.836], [4.065, 2.747, 0.559], [6.684, 3.092, 0.703], [1.003, 2.461, 3.278], [5.199, 2.399, 4.554], [2.778, 2.89, 5.086], [8.406, 1.308, 1.408], [4.46, 8.819, 0.294], [3.719, 7.944, 2.539], [5.263, 3.683, 2.643], [5.86, 1.174, 2.254]]}}, "run_times": ["melt and quenches on learned NEPs in LAMMPS, and an anneal on PET-MAD-S 1.6, 6 runs (100 atoms): 8,362 to 11,334 s each on 4 vCPUs (AMD EPYC).", "r²SCAN+rVV10 relaxation in VASP, 5 runs (100 atoms): 341 to 1,045 s each on 16 vCPUs (AMD EPYC, Intel Xeon).", "r²SCAN response to a field in VASP, 4 runs (100 atoms): 342 to 1,012 s each on 16 vCPUs (AMD EPYC, Intel Xeon).", "r²SCAN+rVV10 force constants in VASP, 4 runs (100 atoms): 253 to 649 s each on 16 vCPUs (AMD EPYC, Intel Xeon).", "r²SCAN+rVV10 elastic constants in VASP, 4 runs (100 atoms): 472 to 767 s each on 16 vCPUs (AMD EPYC, Intel Xeon).", "HSE06 levels in VASP, 4 runs (100 atoms): 39 to 70 s each on 16 vCPUs (AMD EPYC, Intel Xeon).", "r²SCAN optical spectrum in VASP, 4 runs (100 atoms): 222 to 294 s each on 16 vCPUs (AMD EPYC).", "r²SCAN+rVV10 elastic constants in VASP, with no result: 363 s on 16 vCPUs (AMD EPYC)."]}